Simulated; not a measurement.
{"formula": "BaTi5O11", "space_group": "P2_1/c", "property": "band gap", "method": {"name": "HSE06, without phonons or spin–orbit coupling, but for the values that name the coupling", "program": "dft", "known_error": "In our tests on 35 oxides of early transition metals to which it gave over 4 eV, HSE06's gap was always wider than the measured one, mostly an edge of absorption, by 1.0 eV on average."}, "notes": ["Coordinates of k are in the reciprocal axes of the conventional cell."], "structure": {"cell": {"a": 7.545, "b": 14.092, "c": 9.94, "beta": 130.28}, "sites": [["Ba", "4e", 0.0343, 0.0823, 0.2346], ["Ti", "4e", 0.024, 0.661, 0.6559], ["Ti", "4e", 0.2394, 0.1758, 0.6894], ["Ti", "4e", 0.2951, 0.6611, 0.0512], ["Ti", "4e", 0.4765, 0.5095, 0.7314], ["Ti", "4e", 0.4905, 0.1743, 0.0699], ["O", "4e", 0.0196, 0.6037, 0.8401], ["O", "4e", 0.0125, 0.7477, 0.0064], ["O", "4e", 0.2114, 0.5717, 0.6713], ["O", "4e", 0.2345, 0.2394, 0.8708], ["O", "4e", 0.2473, 0.0871, 0.0254], ["O", "4e", 0.2667, 0.7412, 0.875], ["O", "4e", 0.2808, 0.0833, 0.5835], ["O", "4e", 0.2992, 0.5909, 0.2282], ["O", "4e", 0.4798, 0.2412, 0.2427], ["O", "4e", 0.4987, 0.0979, 0.9118], ["O", "4e", 0.5063, 0.5745, 0.1065]], "relaxed_in": "r²SCAN", "starting_structure": "a measured one from the Crystallography Open Database"}, "values": {"band_gap_eV": 4.29, "gap_type": "direct", "valence_top_at": "zone-boundary point k = (0.5, 0, 0)", "conduction_bottom_at": "zone-boundary point k = (0.5, 0, 0)", "least_direct_gap_eV": 4.29, "band_gap_with_spin_orbit_eV": 4.28}, "ground_state": {"method": "r²SCAN", "program": "dft", "energy_above_hull_meV_per_atom": 1, "band_gap_eV": 3.14, "magnetic_order": "none"}, "notes_on_the_results": {"notes": ["The gap with spin–orbit coupling is HSE06's, less the 0.01 eV that the coupling takes from the gap in r²SCAN on this structure."]}, "run_times": {"this_property": ["HSE06 single point (68 atoms, 8 k-points): 4.0 min on 32 vCPUs (AMD EPYC).", "r²SCAN+SOC single point with band energies (68 atoms, 12 k-points, with a search for the band edges over many further k-points): 2.1 h on 16 vCPUs (AMD EPYC).", "Together these used 36 vCPU-hours.", "Of these, the runs added for a study of the band edges with spin–orbit coupling (methods run: r²SCAN+SOC) used 34 vCPU-hours.", "A calculation may also rest on runs that weren't added for it."]}}